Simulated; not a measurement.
{"kind": "the pinning of a ferroelectric domain wall by a point defect", "material": "HfO₂", "phase": "the polar orthorhombic phase (Pca2₁), with its long axis a, its polar and spacer layers of oxygen stacked along b, and its polar axis c. Its non-polar parent is taken as the cubic fluorite", "condition": "on its own relaxed lattice", "wall": "180° wall on (110), with the tetragonal pattern reversed and the polar layers in register", "domains": "B is A under the operation (a,b,−c) about a cation's site of the cubic fluorite. The tetragonal pattern is the oxygen columns' alternating shift along a.", "route": "As the wall moves, the threefold oxygens pass through the cations' plane, into the next tetrahedron along c.", "defect": "Zr in place of Hf, neutral", "site": "at (0, 0, 0) of the non-polar parent's cell", "method": "Plane-wave PAW DFT at 0 K, with no applied field and no zero-point energy, in our DFT code, whose builds are named with the runs below. The main method is r²SCAN+rVV10, on whose forces the structures were relaxed. The periodic cell has 216 sites and two walls, and is 33 Å long. Its vectors are held at the clean cell's, midway through a step. The defect repeats every 8.8 Å along the wall, one to 73 Å², and every energy is for that area. One wall was put at 4 places, 3.6 Å apart. At each, the defect began on its own site, wherever the switching had carried that, and its diffusion wasn't searched. Deep in a domain the defect lies 10.0 Å or more from either wall. Each time DFT relaxed it, the learned potential PET-MAD then relaxed 11 shaken copies, and DFT tried the lowest other forms that it found, and those from the wall's other places, if any. PET-MAD also relaxed up to 12 starts each time with one nearby oxygen moved by about 1 Å. DFT tried up to three low forms from those, and any like forms from the other places, short of a hop, which lowered none of the structures. A wall's stated distance leaves out any slide or lean of under a fifth of a step. At its lowest place, the host's moves and any empty site count from a clean cell whose wall lies only about there, which can shift them by 0.1 Å or more. A climbing elastic band joins each place to the next. It began on the clean wall's path, and on another too where PET-MAD found a lower one from other orders of the moving rows. The values in r²SCAN, PBEsol, LDA and HSE06 are single points on the main method's structures, stretched to each one's own lattice, which tend to agree better than separate relaxations would. Our DFT code's energies are on a shifted 2×2×1 k-mesh, at a cutoff of 540 eV (510 in HSE06). Its search for lower electronic states was on for each of those points, which were closed shells, without spin.", "numerical_checks": "For 55 cases in AlN, GaN and ZnO, a cell of 1.5 or 2 times the area, with longer columns, changed 54 bindings by 0.012 eV on average (7% of their mean size, and 0.15 eV at most, though some under 0.04 eV rose by half or more), and one by 0.22 eV, or 46% (GaN's N vacancy with a charge of +3, which took another form in the wider cell). But the barrier through the defect, less the clean wall's, fell in 46 of the 47 that have one, on average by about 100% of its mean size, and in nine enough to change its sign. For three defects in PbTiO₃, at 2.25 times the area, those two changes were 27% and 87%. For six at HfO₂'s Pbca wall, at twice the area, they were 7% and 104%, and for a charged vacancy the second changed sign. At another of HfO₂'s (010) walls three bindings fell by 8 to 38%, most for a charged vacancy that had held the wall partway through a step. So barriers, and such bindings, hold only for the cell that is named. Other walls of fluorites, and the niobates, hadn't been compared so. In 16 cases VASP's bindings on the same structures differed by 4% on average. Three times as many shaken copies changed none of 15 defects in AlN, HfO₂ and PbTiO₃ by over 1 meV, but shakes can miss a lower form altogether. Only fluorites can have had such starts, and the method says if they did. ", "series": ["The 180° wall on (110), with the tetragonal pattern reversed and the polar layers in register, moving so that the threefold oxygens pass through the cations' plane, into the next tetrahedron along c, in HfO₂, on its own relaxed lattice, with a defect at (0, 0, 0) of the non-polar parent's cell, in a supercell of 216 sites, changing the defect", "The 180° wall on (110), with the tetragonal pattern reversed and the polar layers in register, moving so that the threefold oxygens pass through the cations' plane, into the next tetrahedron along c, with Zr in place of a cation, neutral, at (0, 0, 0) of the non-polar parent's cell, in a supercell of 216 sites, changing the crystal"], "lab_check": "No measured wall energy, barrier or binding energy was found for HfO₂ or ZrO₂, so these values are unchecked. Of the first twelve 180° walls calculated in Hf₀.₅Zr₀.₅O₂, the main method's lowest is the one that is locally Pbca, which is the one that has been imaged (PMC8814215). That is a weak test, since earlier calculations agree. A preprint's line scans find more La at two of HfO₂'s walls than in the domains (arXiv:2603.15041), and our mark, set beforehand, was that La paired with a vacancy binds by over 0.05 eV at more than half of the walls. It does so at four of the six that were calculated, one of them by only 0.07 eV, and the other two give no binding, since the vacancy hops. That too is weak, as it tests only a sign, and our rule for telling a hop was settled after those runs.", "doubts": ["Some of these results are doubtful; see the notes after them."], "frame": "The wall lies in the xy plane, with the domain A above it and B below, and a step moves it upwards, so that B grows. From the non-polar parent, A's cations are shifted against its anions towards +x, and B's towards −x, and at a 90° wall both towards +z as well. A row is a line of atoms along x.", "meanings": "The binding energy is how far the lowest of the wall's places lies below the defect deep in the domain that it prefers. It's about zero or negative for a defect that repels the wall. The highest climb is the largest rise from any place to a later one as the wall passes, where steps beyond those calculated are taken to have the clean barrier.", "binding_energy_eV": {"r²SCAN+rVV10": 0.001, "r²SCAN": 0.0, "PBEsol": 0.0, "LDA": 0.001, "HSE06": -0.002}, "energy_deep_in_B_less_that_deep_in_A_eV": {"r²SCAN+rVV10": -0.001, "r²SCAN": -0.002, "PBEsol": -0.001, "LDA": 0.0, "HSE06": -0.002}, "clean_wall's_barrier_eV": {"r²SCAN+rVV10": 0.264, "r²SCAN": 0.283, "PBEsol": 0.276, "LDA": 0.271, "HSE06": 0.308}, "barrier_of_the_step_through_the_defect_upwards_and_downwards_eV": {"r²SCAN+rVV10": [0.241, 0.244], "r²SCAN": [0.262, 0.265], "PBEsol": [0.257, 0.26], "LDA": [0.252, 0.253], "HSE06": [0.29, 0.295]}, "highest_climb_to_pass_the_defect_upwards_and_downwards_eV": {"r²SCAN+rVV10": [0.268, 0.267], "r²SCAN": [0.287, 0.287], "PBEsol": [0.279, 0.279], "LDA": [0.275, 0.274], "HSE06": [0.31, 0.312]}, "agreement": "Every method puts the defect's binding energy to the wall within 0.02 of zero. The methods agree on the sign of the barrier of the step through the defect, as the mean of its two directions, less the clean wall's, and span 27% of the largest value. Every method puts the highest climb to pass the defect, in the harder direction, less the clean wall's barrier within 0.02 of zero.", "as_the_wall_passes": {"states": ["defect deep in A", "wall 6.3 Å below the defect", "top of band 1", "wall 2.7 Å below the defect", "top of band 2", "wall 0.9 Å above the defect", "top of band 3", "wall 4.5 Å above the defect", "defect deep in B"], "energies_eV": {"r²SCAN+rVV10": [0.0, -0.002, 0.266, 0.006, 0.247, 0.003, 0.264, 0.002, -0.001], "r²SCAN": [0.0, -0.001, 0.285, 0.007, 0.268, 0.003, 0.283, 0.001, -0.002], "PBEsol": [0.0, -0.001, 0.278, 0.005, 0.263, 0.003, 0.276, 0.002, -0.001], "LDA": [0.0, -0.001, 0.274, 0.007, 0.258, 0.005, 0.272, 0.003, 0.0], "HSE06": [0.0, 0.0, 0.31, 0.005, 0.295, 0.0, 0.307, 0.0, -0.002]}}, "in_r²SCAN+rVV10": {"clean_wall_energy_mJ_per_m2": 171, "single_domain": {"lattice_Å": {"a": 5.231, "b": 5.018, "c": 5.043}, "change_of_polarisation_as_the_wall_passes_by_Berry_phases_µC_per_cm2": 136.1}, "deep_in_A": {"Zr in place of Hf": {"distances_to_the_nearest_counter_ions_Å": [2.03, 2.13, 2.14, 2.15, 2.16, 2.23, 2.24, 3.26], "Bader_charge": 2.69}, "furthest_move_of_a_host_atom": "O, by 0.02 Å"}, "deep_in_B": {"Zr in place of Hf": {"distances_to_the_nearest_counter_ions_Å": [2.03, 2.13, 2.14, 2.15, 2.16, 2.23, 2.24, 3.26], "Bader_charge": 2.69}, "furthest_move_of_a_host_atom": "O, by 0.02 Å"}, "at_the_lowest_of_the_wall's_places": {"Zr in place of Hf": {"distances_to_the_nearest_counter_ions_Å": [2.05, 2.13, 2.13, 2.16, 2.16, 2.22, 2.24, 3.3], "Bader_charge": 2.7}, "furthest_move_of_a_host_atom": "O, by 0.02 Å"}}, "from_the_last_filled_level_to_the_first_empty_one_on_the_k-mesh_deep_in_A_deep_in_B_and_at_the_lowest_place_eV": {"r²SCAN+rVV10": [4.96, 4.95, 4.93], "HSE06": [6.09, 6.08, 6.06], "with_the_walls_and_no_defect": {"r²SCAN+rVV10": 4.99, "HSE06": 6.12}}, "structure_in_r²SCAN+rVV10": {"about": "The atoms within 3.9 Å of the defect at the lowest of the wall's places, in Å from it.", "atoms": ["Zr 0.000 0.000 0.000", "O 0.688 0.582 -1.842", "O -1.273 -1.684 -0.264", "O 0.680 1.950 0.527", "O 1.259 -0.188 1.740", "O -1.857 1.048 -0.345", "O 1.260 -1.795 -0.371", "O -1.270 -0.070 1.843", "O -1.862 -0.346 -2.702", "O 3.197 1.042 -0.348", "Hf 2.518 1.640 1.584", "Hf -2.529 1.640 1.583", "Hf 2.519 -1.862 1.455", "Hf -2.527 -1.860 1.457", "O 0.683 -2.912 1.808", "Hf -0.005 -3.502 -0.113", "Hf -0.005 0.272 3.503", "O 0.629 -1.837 -3.059", "Hf -2.524 1.619 -2.171", "Hf 2.526 1.621 -2.171", "Hf 0.019 -0.012 -3.741", "Hf -0.003 3.752 -0.115", "Hf 2.509 -2.137 -2.041", "Hf -2.537 -2.136 -2.039"]}, "notes_on_the_results": {"doubts": ["The clean barrier in this cell is 20% above that of the same wall in its narrowest cell, for equal areas."]}, "run_times": ["r²SCAN+rVV10 relaxation of the unit cell in our DFT code, with starts or steps proposed by the learned potential PET-MAD, and its Berry phases (12 atoms): 73 s on 8 vCPUs (AMD EPYC).", "r²SCAN+rVV10 relaxations and elastic bands of a clean wall in our DFT code, with starts or steps proposed by the learned potential PET-MAD (108 atoms): 3,180 s on 8 vCPUs (AMD EPYC).", "r²SCAN+rVV10 single points in our DFT code, with a search for lower electronic states, 3 runs (108 to 216 atoms): 333 to 3,178 s each on 16 vCPUs (AMD EPYC, Intel Xeon).", "r²SCAN+rVV10 relaxations and elastic bands of the clean wall in the defect's cell, in our DFT code, with starts or steps proposed by the learned potential PET-MAD (216 atoms): 3,524 s on 32 vCPUs (AMD EPYC).", "r²SCAN+rVV10 relaxations of the defect with the wall at one place, in our DFT code, with starts or steps proposed by the learned potential PET-MAD, 6 runs (216 atoms): 287 to 962 s each on 16 vCPUs (AMD EPYC, AMD EPYC 9755, Intel Xeon, Intel Xeon 6975P-C).", "r²SCAN+rVV10 relaxations in our DFT code, where the defect's forms at the wall's places differed, from each other's: 19 s on 16 vCPUs (Intel Xeon).", "a search by the learned potential PET-MAD for forms of the defect with one anion moved far, and r²SCAN+rVV10 relaxations in our DFT code of any low ones, 6 runs: 108 to 163 s each on 16 vCPUs (AMD EPYC, AMD EPYC 9755, AMD EPYC 9R45, Intel Xeon).", "r²SCAN+rVV10 elastic bands of one step of the wall, in our DFT code, with starts or steps proposed by the learned potential PET-MAD, 3 runs (216 atoms): 2,837 to 5,762 s each on 16 vCPUs (AMD EPYC, AMD EPYC 9755, Intel Xeon).", "r²SCAN relaxation of the unit cell in our DFT code, with starts or steps proposed by the learned potential PET-MAD, and its Berry phases (12 atoms): 61 s on 8 vCPUs (AMD EPYC).", "r²SCAN single points in our DFT code, with a search for lower electronic states, 2 runs (216 atoms): 2,566 to 8,801 s each on 16 vCPUs (Intel Xeon).", "PBEsol relaxation of the unit cell in our DFT code, with starts or steps proposed by the learned potential PET-MAD, and its Berry phases (12 atoms): 63 s on 8 vCPUs (AMD EPYC).", "PBEsol single points in our DFT code, with a search for lower electronic states, 2 runs (216 atoms): 855 to 997 s each on 16 vCPUs (Intel Xeon).", "LDA relaxation of the unit cell in our DFT code, with starts or steps proposed by the learned potential PET-MAD, and its Berry phases (12 atoms): 55 s on 8 vCPUs (AMD EPYC).", "LDA single points in our DFT code, with a search for lower electronic states, 2 runs (216 atoms): 554 to 1,036 s each on 16 vCPUs (Intel Xeon).", "HSE06 relaxation of the unit cell in our DFT code, with starts or steps proposed by the learned potential PET-MAD (12 atoms): 63 s on 8 vCPUs (AMD EPYC).", "HSE06 single points in our DFT code, with a search for lower electronic states, 2 runs (216 atoms): 174 to 315 s each on one H100."]}